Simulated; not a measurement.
{"formula": "Rb2LiVI6", "space_group": "C2/m", "property": "band gap", "method": {"name": "HSE06, without phonons or spin–orbit coupling, but for the values that name the coupling", "program": "dft", "known_error": "In our tests on 44 magnetic insulators of 3d metals, HSE06 missed the measured gap, mostly an edge of absorption, by 0.7 eV on average, and was usually too wide."}, "notes": ["Whether the gap is direct is judged in the zone of the magnetic cell, which is twice as large as the crystal's primitive cell and folds its bands.", "HSE06 can hold up moments and open a false gap in a compound that is really a metal, as many with one d electron or a mixed valence are.", "That is with the moments along c, and is only an estimate, since a magnet's band edges may be other states in the two methods.", "The remaining notes are on the crystal's structure and ground state.", "r²SCAN+U+rVV10 can choose the wrong magnetic order, or give one to a crystal that really has none."], "caution": "The crystal's structure or ground state is in some doubt; see the notes after the results.", "values": {"band_gap_eV": 1.71, "gap_type": "direct", "least_direct_gap_eV": 1.71, "band_gap_with_spin_orbit_eV": 1.58, "sizes_of_the_largest_moments_within_atomic_spheres_μB": {"V": 1.98}}, "structure": {"cell": {"a": 13.736, "b": 8.005, "c": 8.257, "beta": 125.86}, "sites": [["Rb", "4i", 0.2514, 0, 0.7513], ["Li", "2a", 0, 0, 0], ["V", "2d", 0, 0.5, 0.5], ["I", "4i", 0.255, 0, 0.1895], ["I", "8j", 0.0357, 0.2553, 0.2994]], "relaxed_in": "r²SCAN+U+rVV10 (U = 1 eV on V)", "starting_structure": "a calculated one from the Alexandria database"}, "ground_state": {"method": "r²SCAN+U+rVV10", "program": "dft", "energy_above_hull_meV_per_atom": 36, "band_gap_eV": 0.83, "band_gap_with_spin_orbit_eV": 0.7, "magnetic_order": "antiferromagnetic", "kind_of_order_is_decided_in_this_method": false}, "notes_on_the_results": {"notes": ["The gap with spin–orbit coupling is HSE06's, less the 0.13 eV that the coupling takes from the gap in r²SCAN+U+rVV10 on this structure.", "The remaining notes are on the crystal's structure and ground state.", "The magnetic order is undecided, since the lowest states are too close to rank with confidence. The spins lie 7.9 Å or more apart and hardly couple, so they would be paramagnetic at all but the lowest temperatures.", "The ground state's band edges weren't searched for again with spin–orbit coupling, so its gap with that may be too wide."]}, "run_times": {"this_property": ["HSE06 single point with band energies (20 atoms, 15 k-points, bands at 6 k-points, spin-polarised): 92 s on 32 vCPUs (Intel Xeon)."]}}